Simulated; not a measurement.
{"material": "amorphous SiO₂/largely crystalline HfO₂ with an oxide layer of 75% Li and 25% Mo", "family": "dipole layers between amorphous silica and largely crystalline hafnia", "design": {"dopant": "Mo", "codopant": "Li", "share": 75}, "added_cations_1e14_per_cm2": {"Li": 5.44, "Mo": 1.81}, "method": "Learned potentials made this structure. NEP89 quenched the two films, and PET-MAD relaxed them, and then, with every mass set to 25 u, melted the middle of the stack at 5000 K, held it at 3200 K for 4.5 ps, cooled it to 1400 K in 9 ps and then to 100 K, and relaxed it. r²SCAN at 500 eV (PAW, Γ point, dipole correction) then relaxed it for up to 12 steps, towards 0.12 eV/Å. Atoms tagged 0 stayed where the potentials put them, and those tagged 2 moved as one body. The undoped stacks' and crystalline oxides' values were calculated beforehand in the DFT code, with the same PAW files. A threshold shift is the vacuum step of a blank, which is the same stack with a layer of HfO₂, less this stack's.", "check_against_measurements": "This method missed its check: for six elements, differences between mean shifts were 0.32 V off, where 0.25 was allowed and predicting no change gives 0.44. That supports a large change's direction, and not its size. The other quantities are unchecked. No measured shift was compared for Li. No measured shift was compared for Mo.", "limits": "There is no silicon channel, gate metal or fixed charge, and the layer was put at the interface by hand. The potentials have no explicit long-range electrostatics. PET-MAD's energies favour large dipoles more than r²SCAN's do, so it probably exaggerates differences between layers. The slab's free faces can set its gap. The melt's height is fixed by an assumed volume for each oxide, which the added thickness mostly repeats.", "note": "This is one small glass. Its step scatters from glass to glass by 0.6 to 1.2 V, depending on the layer, so only the mean of many is a prediction. A state's shares are as the DFT code divides it among the atoms, and another division would give other shares.", "zero_of_the_shifts": "The blank only adds HfO₂ to HfO₂, which should shift nothing, yet its vacuum step lies 0.26 ± 0.05 V from that of the stack with no layer, for an unknown cause. So the zero of these shifts is unsure by about that much, and those from the blank were mostly more negative than the measured ones.", "threshold_shift_of_all_cells_V": {"mean": -0.818, "standard_error": 0.082, "cells": 128, "mean_from_the_stack_with_no_layer": -0.553}, "r2SCAN": {"vacuum_step_hafnia_less_silica_eV": -1.03, "slab_gap_eV": 1.573, "highest_filled_state_shares": {"O": 0.93, "Si": 0.04, "Hf": 0.0, "Li": 0.03, "Mo": 0.0}, "lowest_empty_state_shares": {"O": 0.42, "Si": 0.01, "Hf": 0.02, "Li": 0.0, "Mo": 0.55}, "threshold_shift_V": -0.588, "largest_force_left_eV_per_angstrom": 0.089, "dopants": {"Li": {"effective_coordination_number": 2.95, "oxygen_bond_angstrom": 1.937, "share_of_its_oxygens_on_Si": 0.61, "share_of_its_oxygens_on_Hf": 0.56}, "Mo": {"effective_coordination_number": 3.92, "oxygen_bond_angstrom": 1.763, "share_of_its_oxygens_on_Si": 0.38, "share_of_its_oxygens_on_Hf": 0.25}}, "Si_O_Si_bridges": 39, "oxygens_on_one_Si": 17, "O_O_bonds": 0}, "structure_from_the_learned_potentials": {"cell_angstrom": [10.5, 10.5, 28.0], "elements": "O O O O Si O Si O O O O O Si O O Si Si Si O Si Si O O O Si O Si O O Si O O O Si O O O O O Si Si O O Si O O O O O Si Si O O O O O O Si Si O Si O O O Si Si O O Si O O Si O O Hf Hf O O O O O O O O O Hf Hf O Hf O Hf Hf Hf Hf O O Hf O Hf O O O O O O O O Hf Hf O Hf Hf Hf O O O Hf O O O O O O Hf O Hf O O O O O O Hf Hf O O O Hf O O O O Hf Hf Li O O Mo O O Li O O Li Li O Li Li O O Mo", "tags": "10110000110111101011100100001110110111110001000101110100000011100101001011211212112221121211122221221211121222221122222121121111121221211112221211111111111111111", "positions_angstrom": [[4.004, 8.772, 9.49], [8.443, 6.073, 7.804], [1.48, 0.357, 14.527], [5.257, 9.334, 11.698], [9.724, 2.888, 8.285], [2.887, 0.908, 7.989], [4.263, 3.494, 6.957], [10.034, 6.24, 5.794], [0.767, 8.833, 10.182], [10.051, 9.14, 14.727], [4.219, 4.968, 6.29], [9.258, 6.357, 10.456], [3.402, 1.827, 9.225], [5.731, 6.733, 9.925], [9.585, 6.837, 13.162], [7.697, 0.242, 5.815], [3.808, 5.672, 11.987], [8.454, 5.959, 6.17], [7.304, 0.074, 12.546], [10.115, 4.247, 15.631], [6.179, 7.33, 15.818], [3.634, 6.554, 8.152], [2.22, 6.694, 5.988], [0.168, 10.336, 12.352], [1.938, 1.7, 6.903], [7.77, 4.581, 5.58], [6.352, 8.117, 6.074], [4.83, 7.526, 5.93], [7.367, 4.689, 9.75], [6.882, 9.503, 11.414], [5.029, 4.697, 11.349], [3.028, 2.708, 6.201], [8.924, 8.782, 8.924], [8.784, 5.369, 9.23], [8.655, 2.882, 7.098], [9.321, 1.951, 9.499], [4.406, 6.556, 13.117], [5.754, 5.771, 15.545], [2.178, 2.23, 10.22], [10.411, 0.034, 13.994], [7.491, 9.409, 8.458], [9.236, 10.458, 5.371], [0.541, 7.594, 7.889], [1.25, 9.248, 11.724], [6.641, 9.567, 5.342], [3.904, 3.24, 8.55], [10.012, 4.357, 8.92], [6.856, 9.925, 9.848], [6.643, 8.289, 7.657], [4.214, 7.168, 9.535], [6.346, 5.446, 10.755], [2.701, 9.96, 11.5], [7.672, 0.173, 7.449], [1.46, 8.082, 12.799], [0.144, 10.117, 7.656], [0.609, 8.67, 5.487], [5.844, 3.1, 6.786], [0.024, 8.908, 8.737], [0.727, 7.261, 6.288], [7.322, 1.73, 5.262], [8.604, 6.832, 11.928], [5.718, 8.494, 14.792], [3.228, 6.554, 10.692], [1.306, 0.767, 5.731], [0.179, 10.134, 6.026], [4.104, 9.88, 10.683], [0.671, 2.4, 7.704], [7.249, 5.844, 12.077], [3.73, 6.478, 6.555], [7.495, 7.1, 5.528], [4.396, 0.869, 10.085], [7.357, 3.101, 6.169], [5.173, 5.318, 19.04], [1.968, 9.257, 18.214], [7.409, 7.178, 22.309], [4.317, 5.449, 17.333], [8.643, 3.809, 15.309], [8.556, 1.928, 22.737], [10.495, 7.541, 16.735], [8.883, 3.68, 20.924], [2.852, 2.121, 12.66], [2.524, 8.151, 15.444], [3.306, 5.424, 22.735], [0.909, 3.675, 20.731], [0.87, 8.928, 22.69], [6.416, 10.446, 14.333], [3.529, 8.744, 17.151], [8.558, 8.926, 22.737], [6.578, 3.557, 18.627], [6.157, 3.68, 20.725], [8.334, 1.681, 16.051], [6.057, 0.034, 18.59], [0.594, 0.253, 18.597], [7.409, 3.678, 22.311], [3.312, 8.932, 22.734], [6.116, 8.93, 22.678], [4.748, 8.93, 21.204], [0.482, 5.414, 15.062], [10.0, 8.929, 21.215], [3.311, 1.929, 22.733], [7.432, 9.154, 18.323], [3.628, 3.678, 20.916], [7.294, 1.708, 17.879], [0.213, 3.267, 16.708], [1.285, 4.821, 10.412], [3.632, 7.179, 20.924], [9.509, 1.266, 14.373], [4.748, 1.93, 21.204], [7.412, 0.177, 22.311], [0.867, 1.93, 22.692], [10.0, 1.929, 21.216], [2.162, 3.677, 22.314], [0.982, 3.554, 18.578], [9.807, 0.289, 17.07], [8.881, 7.181, 20.919], [6.112, 5.429, 22.681], [2.162, 7.178, 22.315], [6.158, 7.177, 20.723], [0.911, 7.181, 20.73], [2.8, 6.812, 17.855], [3.632, 0.181, 20.917], [0.235, 5.42, 18.93], [4.337, 0.14, 14.011], [2.166, 0.178, 22.316], [10.093, 8.877, 19.016], [8.891, 8.903, 16.969], [5.244, 3.594, 17.07], [2.818, 4.046, 17.795], [2.059, 1.63, 18.223], [0.864, 5.433, 22.683], [5.195, 7.475, 17.145], [8.554, 5.431, 22.734], [4.745, 5.428, 21.206], [3.827, 2.155, 17.452], [6.116, 1.931, 22.678], [7.727, 10.146, 15.789], [7.899, 4.644, 17.948], [0.94, 7.291, 18.507], [0.164, 3.04, 12.186], [8.884, 0.178, 20.925], [0.91, 0.177, 20.735], [6.159, 0.178, 20.724], [0.662, 7.445, 14.616], [9.996, 5.432, 21.21], [7.567, 5.19, 16.236], [7.748, 7.347, 16.169], [6.658, 1.762, 14.997], [1.628, 3.52, 11.441], [4.523, 0.172, 17.023], [2.676, 4.639, 12.545], [5.916, 5.602, 13.665], [10.208, 2.029, 19.164], [3.276, 2.407, 15.411], [3.883, 8.099, 13.958], [9.441, 1.62, 11.223], [4.947, 1.876, 19.108], [6.25, 7.572, 18.878], [1.28, 6.522, 9.717], [4.763, 9.061, 19.089], [7.853, 8.25, 11.636], [2.99, 1.26, 14.127]]}, "structure_after_r2SCAN": {"cell_angstrom": [10.5, 10.5, 28.0], "elements": "O O O O Si O Si O O O O O Si O O Si Si Si O Si Si O O O Si O Si O O Si O O O Si O O O O O Si Si O O Si O O O O O Si Si O O O O O O Si Si O Si O O O Si Si O O Si O O Si O O Hf Hf O O O O O O O O O Hf Hf O Hf O Hf Hf Hf Hf O O Hf O Hf O O O O O O O O Hf Hf O Hf Hf Hf O O O Hf O O O O O O Hf O Hf O O O O O O Hf Hf O O O Hf O O O O Hf Hf Li O O Mo O O Li O O Li Li O Li Li O O Mo", "tags": "10110000110111101011100100001110110111110001000101110100000011100101001011211212112221121211122221221211121222221122222121121111121221211112221211111111111111111", "positions_angstrom": [[4.092, 8.85, 9.38], [8.443, 6.073, 7.804], [1.572, 0.581, 14.373], [5.286, 9.342, 11.653], [9.724, 2.888, 8.285], [2.887, 0.908, 7.989], [4.263, 3.494, 6.957], [10.034, 6.24, 5.794], [0.827, 8.841, 10.132], [10.152, 9.333, 14.556], [4.219, 4.968, 6.29], [9.304, 6.393, 10.438], [3.411, 1.832, 9.21], [5.765, 6.788, 9.875], [9.667, 6.924, 13.108], [7.697, 0.242, 5.815], [3.801, 5.803, 11.968], [8.454, 5.959, 6.17], [7.322, 0.22, 12.448], [10.329, 4.475, 15.362], [6.368, 7.586, 15.576], [3.634, 6.554, 8.152], [2.22, 6.694, 5.988], [0.274, 10.483, 12.202], [1.938, 1.7, 6.903], [7.77, 4.581, 5.58], [6.352, 8.117, 6.074], [4.83, 7.526, 5.93], [7.386, 4.726, 9.772], [6.915, 9.562, 11.402], [5.031, 4.815, 11.356], [3.028, 2.708, 6.201], [8.925, 8.78, 8.928], [8.804, 5.385, 9.231], [8.655, 2.882, 7.098], [9.296, 1.95, 9.48], [4.387, 6.611, 13.161], [5.981, 6.015, 15.337], [2.145, 2.204, 10.151], [10.517, 0.219, 13.825], [7.491, 9.409, 8.458], [9.236, 10.458, 5.371], [0.541, 7.594, 7.889], [1.333, 9.373, 11.613], [6.641, 9.567, 5.342], [3.904, 3.24, 8.55], [10.012, 4.357, 8.92], [6.855, 9.948, 9.829], [6.643, 8.289, 7.657], [4.253, 7.242, 9.481], [6.365, 5.525, 10.741], [2.777, 10.068, 11.375], [7.672, 0.173, 7.449], [1.541, 8.189, 12.65], [0.144, 10.117, 7.656], [0.609, 8.67, 5.487], [5.844, 3.1, 6.786], [0.024, 8.908, 8.737], [0.727, 7.261, 6.288], [7.322, 1.73, 5.262], [8.652, 6.908, 11.904], [5.849, 8.758, 14.586], [3.284, 6.742, 10.698], [1.306, 0.767, 5.731], [0.179, 10.134, 6.026], [4.195, 9.934, 10.595], [0.671, 2.4, 7.704], [7.275, 5.948, 12.05], [3.73, 6.478, 6.555], [7.495, 7.1, 5.528], [4.483, 0.938, 10.037], [7.357, 3.101, 6.169], [5.383, 5.571, 18.746], [2.182, 9.524, 17.925], [7.633, 7.448, 22.016], [4.508, 5.707, 17.052], [8.869, 4.099, 14.943], [8.78, 2.198, 22.443], [10.665, 7.757, 16.516], [9.107, 3.95, 20.63], [2.865, 2.381, 12.464], [2.692, 8.424, 15.212], [3.53, 5.694, 22.441], [1.133, 3.945, 20.438], [1.094, 9.198, 22.396], [6.492, 10.765, 14.262], [3.748, 9.008, 16.879], [8.782, 9.196, 22.444], [6.779, 3.834, 18.33], [6.381, 3.95, 20.431], [8.55, 1.993, 15.831], [6.292, 0.303, 18.295], [0.814, 0.519, 18.313], [7.633, 3.948, 22.017], [3.536, 9.202, 22.44], [6.34, 9.2, 22.385], [4.972, 9.2, 20.91], [0.8, 5.608, 14.904], [10.224, 9.199, 20.921], [3.535, 2.199, 22.439], [7.648, 9.393, 18.116], [3.852, 3.948, 20.622], [7.516, 1.976, 17.651], [0.325, 3.436, 16.443], [1.621, 4.863, 9.97], [3.856, 7.449, 20.63], [9.617, 1.481, 14.108], [4.972, 2.2, 20.91], [7.636, 0.447, 22.017], [1.091, 2.2, 22.398], [10.224, 2.199, 20.922], [2.386, 3.947, 22.02], [1.181, 3.811, 18.293], [10.025, 0.546, 16.789], [9.105, 7.451, 20.625], [6.336, 5.699, 22.388], [2.386, 7.448, 22.021], [6.382, 7.447, 20.429], [1.135, 7.451, 20.436], [3.01, 7.082, 17.59], [3.856, 0.451, 20.623], [0.453, 5.677, 18.644], [4.45, 0.433, 13.748], [2.39, 0.448, 22.022], [10.311, 9.15, 18.734], [9.086, 9.167, 16.742], [5.433, 3.849, 16.784], [3.002, 4.303, 17.488], [2.272, 1.895, 17.946], [1.088, 5.703, 22.389], [5.398, 7.725, 16.907], [8.778, 5.701, 22.44], [4.969, 5.698, 20.912], [4.031, 2.418, 17.166], [6.34, 2.201, 22.384], [7.852, 10.458, 15.659], [8.134, 4.837, 17.586], [1.167, 7.553, 18.254], [0.103, 3.42, 11.831], [9.108, 0.448, 20.631], [1.134, 0.447, 20.441], [6.383, 0.448, 20.431], [0.823, 7.637, 14.48], [10.22, 5.702, 20.916], [7.82, 5.495, 15.906], [7.936, 7.636, 15.913], [6.859, 2.102, 14.796], [1.665, 3.678, 11.193], [4.791, 0.443, 16.669], [2.562, 4.843, 12.389], [5.942, 5.604, 13.555], [10.419, 2.289, 18.875], [3.395, 2.664, 15.157], [4.067, 8.324, 13.725], [9.352, 1.846, 11.231], [5.154, 2.135, 18.81], [6.444, 7.867, 18.601], [1.302, 6.697, 9.908], [4.968, 9.36, 18.789], [7.921, 8.342, 11.631], [3.061, 1.491, 13.911]]}, "run_times": ["melt and quench of 2 cells with the learned potential PET-MAD, 64 runs (161 atoms): 2,026 to 5,312 s each on 4 vCPUs (AMD EPYC, Intel Xeon).", "r²SCAN relaxation, 128 runs (161 atoms): 101 to 1,311 s each on 16 vCPUs (AMD EPYC, Intel Xeon).", "HSE06 single point, 4 runs (161 atoms): 416 to 1,036 s each on 16 vCPUs (AMD EPYC, Intel Xeon)."]}